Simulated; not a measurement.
{"series": "Permittivity and gap: perovskite CaTiO₃ with 1 Ga for Ti in 8 formula units, made neutral, in the lowest arrangement found, stress-free", "what_changes": "what makes it neutral", "about": "These values are gathered from the members' own records, and the series may have further members that aren't given here. A pair of members is compared in the methods that have both. The methods disagree on it if two put it in opposite orders, each by more than any stated margin, and it's otherwise too close to tell if one is within that margin. Signs are counted likewise. A percentage is null where the mean size is within the margin. Agreement between methods doesn't show that they're right.", "quantities": [{"quantity": "1000 over the mean static permittivity", "methods_and_checks": ["DFT in VASP at 0 K, in small ordered cells, from structures that the learned potential PET-MAD proposed. Each functional has its own relaxations. A ferroelectric cell's permittivity is that of one frozen domain. So a dopant or strain that makes it more polar can lower it here, and yet raise it at room temperature, by bringing the Curie point nearer. No such permittivity has a check against measurements. Of the checks against measurements that bear on such cells, r²SCAN+rVV10 passed 2 and missed 3, as the members' records say. It missed the check of changes with doping and alloying. A doped cell is one arrangement in one shape of cell, either of which can decide the sign of a change. Undoped CaTiO₃'s permittivity in r²SCAN+rVV10 is about 290 to 590 along its axes, against a measured 170 at room temperature (quoted by Železný and others)."], "members": [{"member": "1 F for O", "note": "By formal charges, its ions' shifts give a polarisation in µC/cm² of 5.7 in r²SCAN+rVV10, 8 in PBEsol and 3 in the LDA. Its own record lists a doubt.", "r²SCAN+rVV10": 5.7, "PBEsol": 7.0, "LDA": 7.4}, {"member": "1 Nb for Ti", "note": "As the cell repeats, its added Nb and Ga atoms form endless rows of sites under 4 Å apart. By formal charges, its ions' shifts give a polarisation in µC/cm² of 3.5 in r²SCAN+rVV10, 4.5 in PBEsol and 1.3 in the LDA. Its own record lists a doubt.", "r²SCAN+rVV10": 5.2, "PBEsol": 5.6, "LDA": 5.5}, {"member": "1 Ta for Ti", "note": "As the cell repeats, its added Ta and Ga atoms form endless rows of sites under 4 Å apart. By formal charges, its ions' shifts give a polarisation in µC/cm² of 3.4 in r²SCAN+rVV10, 3.9 in PBEsol and 1.4 in the LDA. Its own record lists a doubt.", "LDA": 5.9}, {"member": "1 interstitial H", "note": "By formal charges, its ions' shifts give a polarisation in µC/cm² of 5.1 in r²SCAN+rVV10, 6.1 in PBEsol and 4.2 in the LDA. Its own record lists a doubt.", "r²SCAN+rVV10": 6.7, "PBEsol": 5.6, "LDA": 9.7}]}, {"quantity": "the permittivity between fields of ±1 MV/cm along the most polarisable axis", "methods_and_checks": ["DFT in VASP at 0 K, in small ordered cells, from structures that the learned potential PET-MAD proposed. Each functional has its own relaxations. Of the checks against measurements that bear on such cells, r²SCAN+rVV10 passed none and missed 1, as the members' records say. A doped cell is one arrangement in one shape of cell, either of which can decide the sign of a change."], "members": [{"member": "1 F for O", "note": "Its own record lists a doubt.", "r²SCAN+rVV10": 126.0, "PBEsol": 135.0, "LDA": 99.8}, {"member": "1 Nb for Ti", "note": "As the cell repeats, its added Nb and Ga atoms form endless rows of sites under 4 Å apart. The field switches it in PBEsol. Its own record lists a doubt.", "PBEsol": 160.0, "LDA": 120.0}, {"member": "1 Ta for Ti", "note": "As the cell repeats, its added Ta and Ga atoms form endless rows of sites under 4 Å apart. The field switches it in PBEsol. Its own record lists a doubt.", "LDA": 121.0}, {"member": "1 interstitial H", "note": "Its own record lists a doubt.", "r²SCAN+rVV10": 151.0, "PBEsol": 168.0, "LDA": 117.0}]}, {"quantity": "the gap, in eV", "methods_and_checks": ["DFT in VASP at 0 K, in small ordered cells, from structures that the learned potential PET-MAD proposed. Each functional has its own relaxations, but for the hybrids and any G₀W₀, which are on the r²SCAN+rVV10 structures. Of the checks against measurements that bear on such cells, HSE06 passed 1 and missed none, as the members' records say. A doped cell is one arrangement in one shape of cell, either of which can decide the sign of a change."], "members": [{"member": "1 F for O", "note": "Its own record lists a doubt.", "r²SCAN+rVV10": 2.82, "PBEsol": 2.49, "LDA": 2.46, "HSE06": 4.0, "dielectric-dependent hybrid": 4.03}, {"member": "1 Nb for Ti", "note": "As the cell repeats, its added Nb and Ga atoms form endless rows of sites under 4 Å apart. Its own record lists a doubt.", "r²SCAN+rVV10": 2.74, "PBEsol": 2.4, "LDA": 2.34, "HSE06": 3.88, "dielectric-dependent hybrid": 3.91}, {"member": "1 Ta for Ti", "note": "As the cell repeats, its added Ta and Ga atoms form endless rows of sites under 4 Å apart. Its own record lists a doubt.", "r²SCAN+rVV10": 2.8, "PBEsol": 2.44, "LDA": 2.42, "HSE06": 3.98, "dielectric-dependent hybrid": 4.01}, {"member": "1 interstitial H", "note": "Its own record lists a doubt.", "r²SCAN+rVV10": 2.83, "PBEsol": 2.46, "LDA": 2.43, "HSE06": 3.98, "dielectric-dependent hybrid": 4.01}], "agreement": {"margin": 0.02, "all methods": {"on_each_member's_sign": {"agree": 4, "disagree": 0}, "on_each_pair's_order": {"agree": 3, "disagree": 0, "too_close_to_tell": 3}}, "PBEsol against r²SCAN+rVV10": {"on_each_member's_sign": {"agree": 4, "disagree": 0}, "on_each_pair's_order": {"agree": 3, "disagree": 0, "too_close_to_tell": 3}, "mean_difference": -0.35, "mean_absolute_difference_as_percent_of_the_mean_size": 12.5, "mean_absolute_difference_in_changes_between_members_as_percent_of_their_mean_size": 48.3}, "LDA against r²SCAN+rVV10": {"on_each_member's_sign": {"agree": 4, "disagree": 0}, "on_each_pair's_order": {"agree": 3, "disagree": 0, "too_close_to_tell": 3}, "mean_difference": -0.385, "mean_absolute_difference_as_percent_of_the_mean_size": 13.8, "mean_absolute_difference_in_changes_between_members_as_percent_of_their_mean_size": 48.3}, "HSE06 against r²SCAN+rVV10": {"on_each_member's_sign": {"agree": 4, "disagree": 0}, "on_each_pair's_order": {"agree": 3, "disagree": 0, "too_close_to_tell": 3}, "mean_difference": 1.16, "mean_absolute_difference_as_percent_of_the_mean_size": 41.6, "mean_absolute_difference_in_changes_between_members_as_percent_of_their_mean_size": 51.7}, "dielectric-dependent hybrid against r²SCAN+rVV10": {"on_each_member's_sign": {"agree": 4, "disagree": 0}, "on_each_pair's_order": {"agree": 3, "disagree": 0, "too_close_to_tell": 3}, "mean_difference": 1.19, "mean_absolute_difference_as_percent_of_the_mean_size": 42.6, "mean_absolute_difference_in_changes_between_members_as_percent_of_their_mean_size": 51.7}}}]}